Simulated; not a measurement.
{"formula": "Mn5Si3", "space_group": "I4/mcm", "property": "magnetocrystalline anisotropy and orbital moments", "method": {"name": "r²SCAN with spin–orbit coupling, in the projected form, by second variation, summed by tetrahedra, without the spins' canting", "program": "dft", "known_error": "On 20 ferromagnetic metals in our tests, given their measured structures and orders, it had the measured easy direction for 16 and the anisotropy constant within a factor of two for 10, but another order can reverse its sign. r²SCAN has no unique form for spins that can tilt. On 60 random magnets with small cells, in the DFT code but with smearing, older PAW data and coarser k-meshes, the spin–orbit part in its multicollinear form, which we trust less, differed from the projected form's by a median of 21%, and had the other sign for 6."}, "notes": ["The anisotropy field is 2K/M, the magnetic hardness is √(K/μ₀M²), and the bound on the energy product is for a coercivity as large as that field.", "The anisotropy is for 0 K, and includes the dipolar energy. We haven't tested the orbital moments against measurements.", "An element's sites are numbered as they come in the structure.", "The remaining notes are on the crystal's structure and ground state.", "r²SCAN can give a metal moments that are too large, or that the real one lacks, and can choose the wrong order."], "structure": {"cell": {"a": 9.194, "c": 4.775}, "sites": [["Mn", "4b", 0, 0.5, 0.25], ["Mn", "16k", 0.0796, 0.2187, 0], ["Si", "4a", 0, 0, 0.25], ["Si", "8h", 0.1593, 0.6593, 0]], "relaxed_in": "r²SCAN", "starting_structure": "a guess, made by putting other elements into another crystal's structure, and relaxing or resizing it with learned potentials"}, "values": {"anisotropy_constant_MJ_per_m3": 0.13, "anisotropy_energy_meV_per_magnetic_atom": 0.017, "easy_axis": "c", "direction_is_clear_of_the_k_point_error": true, "anisotropy_field_T": 0.21, "magnetic_hardness_parameter": 0.25, "bound_on_the_energy_product_kJ_per_m3": 231, "spin_magnetisation_T": 1.61, "orbital_moments_μB": {"spins along c": {"Mn1": 0.007, "Mn2": 0.015}, "spins along a": {"Mn1": 0.015, "Mn2": 0.015}}}, "ground_state": {"method": "r²SCAN", "program": "dft", "energy_above_hull_meV_per_atom": 61, "magnetic_order": "ferromagnetic"}, "notes_on_the_results": {"notes": ["Spin–orbit coupling is added to the collinear state by second variation. In r²SCAN the spin moments within atomic spheres are Mn1 2.66, Mn2 2.96, Si1 −0.16, Si2 −0.18 μB.", "The easy axis is c. Spins at right angles to it, along a, cost 0.0167 meV per magnetic atom more, so K = 0.132 MJ/m³, to within about 0.008 from the k-points and how they are summed.", "In meV per magnetic atom, the energy along a less that along c is made of +0.0057 from spin–orbit coupling in second variation with smearing, +0.0000 from removing the smearing and +0.0109 from the dipolar fields between the atoms (without a sample's shape). Half the change in each element's spin–orbit energy is Mn +0.0090, Si −0.0024. That splits what two elements cause together equally between them, and would add up to the first part if second order were exact.", "Orbital moments are means over a site's atoms, projected on orthogonalised (Löwdin) atomic orbitals, in second variation, and positive where parallel to the atom's spin.", "The dipolar part is summed over the spin density of the run without spin–orbit coupling. It leaves out each atom's field on itself, taking an atom to be all the points that lie nearest to it. With touching spheres as the atoms, it would be +0.0115 meV per magnetic atom, in place of +0.0109.", "In its projected form, r²SCAN sees the spin density only along the direction that is being tested, so a tilt of the spins away from that direction has no exchange field. Symmetry lets the spins cant when they lie along some of these directions. The projected form leaves out the energy of that canting, which can exceed the whole anisotropy, and reverse its sign.", "The finest k-mesh has 1,536 points. The directions' energies are summed on it by tetrahedra, which have no smearing but converge more slowly with the k-mesh. The density, the spin and orbital moments and the elements' shares have a Gaussian smearing of 0.1 eV. The PAW data and the cutoff, of 528 eV, are the defaults of the DFT code.", "The remaining notes are on the crystal's structure and ground state.", "The crystal lies 61 meV per atom above another structure of this formula, a measured one (COD 9016260) in space group P6_3/mcm."]}, "run_times": {"this_property": ["r²SCAN single point (16 atoms, 192 k-points, spin-polarised): 38 s on 4 vCPUs (Intel Xeon).", "NumPy and SciPy, dipolar sum over the spin density: 13 s on 4 vCPUs (Intel Xeon).", "r²SCAN single point with force-theorem magnetic anisotropy, continued from the converged state (16 atoms, 192 k-points, 1,536-point k-mesh for the non-self-consistent bands, spin-polarised): 6.7 min on 4 vCPUs (Intel Xeon).", "Together these used 30 vCPU-minutes."]}}